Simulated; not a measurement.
{"formula": "LaNiAuAl5", "space_group": "Imm2", "property": "Mössbauer parameters", "of": {"nucleus": "197Au"}, "method": {"name": "r²SCAN", "program": "dft", "known_error": "Those of linear gold(I) were 11 to 38% too small, and those of square-planar gold(III) up to 1.9 mm/s off, most of all where the measured one is near zero."}, "notes": ["Spin–orbit coupling is left out, which can move the gradients at and beside Au. In our tests it moved some heavy elements' by next to nothing, and Bi's in Bi₂Se₃ by over half.", "The line was fitted to shifts from −1.47 to +2.45 mm/s, so one outside that range may be further off."], "structure": {"cell": {"a": 4.093, "b": 7.239, "c": 9.805}, "sites": [["La", "2a", 0, 0, 0], ["Ni", "2b", 0, 0.5, 0.2473], ["Au", "2b", 0, 0.5, 0.7638], ["Al", "2b", 0, 0.5, 0.0159], ["Al", "4d", 0, 0.1786, 0.6625], ["Al", "4d", 0, 0.199, 0.3556]], "relaxed_in": "r²SCAN", "starting_structure": "a calculated one from the Open Quantum Materials Database"}, "values": {"sites": {"Au": {"isomer_shift_mm_per_s": null, "quadrupole_splitting_mm_per_s": 0.48, "Vzz_1e21_V_per_m2": 4.49, "asymmetry": 0.14, "Vzz_axis": "along b"}}}, "ground_state": {"method": "r²SCAN", "program": "dft", "energy_above_hull_meV_per_atom": 56, "magnetic_order": "none"}, "notes_on_the_results": {"notes": ["The parameters are for atoms at rest. Velocities are for the γ ray of 77.3 keV. The splitting has the sign of eQVzz, for the ground level's tabulated quadrupole moment Q of +547 mb (Stone, IAEA, INDC(NDS)-0833, 2021).", "At Au the isomer shift comes out as +5.58 mm/s.", "At Au, a coarser mesh of k-points changes the quadrupole splitting by 0.03 mm/s.", "By Löwdin's projections in the DFT code, Au's d orbitals hold 9.50 electrons, and dxy + dx²−y² − (dxz + dyz)/2 − dz² is +0.02, with z along the axis of Vzz. These counts move charge from anions to cations, so they compare only between sites with like neighbours, and to about 0.03 electron. A positive imbalance makes Vzz more positive, but uneven p orbitals, which aren't counted, often outweigh it.", "The isomer shift is against a source in Pt, from the density at the nucleus by a straight line that is fitted to the measured shifts of 12 sites. It misses those by nearly a fifth of their range, so the shift isn't given as a value."]}, "run_times": {"this_property": ["r²SCAN single point with electric field gradients (8 atoms, 2,880 k-points): 98 s on 4 vCPUs (Intel Xeon).", "r²SCAN single point with electric field gradients on a coarser k-mesh as a check (8 atoms, 1,536 k-points): 38 s on 4 vCPUs (Intel Xeon).", "r²SCAN single point (8 atoms, 576 k-points): 17 s on 4 vCPUs (AMD EPYC).", "Together these used 10 vCPU-minutes."]}}